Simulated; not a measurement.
{"formula": "Co4Nb2O9", "space_group": "C2/c", "property": "relaxed structure and ground state", "method": {"name": "BLYP", "program": "dft", "in_general": "The crystal is relaxed with density functional theory in a plane-wave PAW code, using BLYP, a GGA functional, with spin. DFT starts from a learned potential's guess (PET-MAD or PET-OMat) where that lies near the starting structure, and from the starting structure too where the guess goes far. A few collinear magnetic orders are tried wherever a moment survives, and the relaxation keeps the starting symmetry unless such an order lowers it. All this is at 0 K, for perfectly ordered crystals, without zero-point energy, spin–orbit coupling, a Hubbard U or long-range dispersion forces."}, "structure": {"cell": {"a": 9.126, "b": 5.132, "c": 14.498, "beta": 92.51}, "sites": [["Co", "8f", 0.1703, 0.0083, 0.309], ["Co", "8f", 0.171, 0.0084, 0.5108], ["Nb", "8f", 0.0116, 0.4959, 0.6428], ["O", "4e", 0, 0.2073, 0.25], ["O", "8f", 0.0056, 0.1744, 0.9207], ["O", "8f", 0.1454, 0.3447, 0.7509], ["O", "8f", 0.1597, 0.3164, 0.4127], ["O", "8f", 0.1709, 0.3446, 0.0834]], "relaxed_in": "BLYP", "starting_structure": "a measured one from the Crystallography Open Database", "before_relaxation": {"space_group": "P-3c1", "cell": {"a": 5.174, "c": 14.146}, "sites": [["Co", "4d", "1/3", "2/3", 0.0138], ["Co", "4d", "1/3", "2/3", 0.307], ["Nb", "4c", 0, 0, 0.1422], ["O", "6f", 0.2876, 0, 0.25], ["O", "12g", 0.0235, 0.3414, 0.9153]]}}, "values": {"volume_Å3_per_atom": 11.31, "density_g_per_cm3": 5.54, "formation_energy_eV_per_atom": -1.715, "band_gap_eV": 0.15, "least_direct_gap_eV": 0.15, "magnetic_order": "antiferromagnetic", "net_spin_moment_μB_per_formula_unit": 0.0, "largest_atomic_spin_moment_μB": 2.43}, "measured": ["Measured at 297 K, in space group P-3c1: a = 5.174 Å and c = 14.146 Å (Acta Crystallographica E, 2006; COD 2208889). The relaxed volume is 3.4% larger. The relaxed crystal is less symmetric than the measured one: its cell's shape differs by strains of up to 3.2%, and its atoms are displaced by up to 0.11 Å."], "notes_on_the_results": {"notes": ["Relaxed Co₄Nb₂O₉: space group C2/c, 30 atoms in the primitive cell, 11.31 Å³ per atom, 5.54 g/cm³", "The crystal began in space group P-3c1 with 30 atoms in the primitive cell, and lost some of that symmetry.", "Neighbours: Co1 has 6 O at 2.01 to 2.44 Å [CoO₆ octahedron, uneven bonds, angles 77 to 105°]. Co2 has 6 O at 2.07 to 2.20 Å [CoO₆ octahedron, angles 83 to 98°]. Nb has 6 O at 1.89 to 2.29 Å [NbO₆ octahedron, uneven bonds, angles 73 to 102°]. O1 and O3 have 2 Co at 2.01 to 2.07 Å and 2 Nb at 2.09 to 2.29 Å. O2 has 1 Nb at 1.89 Å and 3 Co (1 at 2.11, 1 at 2.17 and 1 at 2.44 Å). O4 and O5 have 1 Nb at 1.91 to 1.98 Å and 3 Co at 2.07 to 2.25 Å. The shortest Co–Co distance is 2.89 Å, Co–Nb 2.96 Å and Nb–Nb 3.13 Å.", "Formation energy: −1.715 eV per atom, from ferromagnetic hcp Co (space group P6_3/mmc), bcc Nb (space group Im-3m) and O₂ molecules.", "Magnetism: antiferromagnetic, with no net moment. Spins are parallel out to 3.04 Å, and opposed in all of the Co2–Co2 pairs at 3.12 Å and in none of the Co1–Co1 pairs at 3.44 Å. The spins form (100) layers 1.4 to 3.1 Å apart, two up and two down. The moments within atomic spheres, whose radii are about 0.4 of each atom's shortest bond and so grow with it, are Co2 ±2.43, Co1 ±2.37, O3 ±0.13, O5 ±0.12, O4 ±0.15 μB.", "This is the lowest state found from 54 collinear starts. On the structure relaxed from parallel spins, rougher runs with fewer k-points give the states these energies in meV per Co, by the share of Co–Co pairs that are opposed: this order (none at 2.98 Å, 1/3 at 3.03 Å, 1/3 at 3.43 Å, 1/3 at 3.98 Å and none at 4.26 Å), −3.7; none at 2.98 Å, none at 3.03 Å, all at 3.43 Å, none at 3.98 Å and all at 4.26 Å, −0.5; parallel, 0; none at 2.98 Å, 1/3 at 3.03 Å, 2/3 at 3.43 Å, 1/3 at 3.98 Å and all at 4.26 Å, +1.2; all at 2.98 Å, none at 3.03 Å, all at 3.43 Å, all at 3.98 Å and none at 4.26 Å, +6.6. With each relaxed and with the full k-points, this state lies 17.3 meV per Co below parallel spins. The list leaves out further states, from +1.2 up.", "This order ends lower than in the list, after a relaxation that strains the crystal by up to 2.9% and shifts atoms by up to 0.11 Å.", "Band gap (BLYP): 0.15 eV, direct. That is in the zone of the magnetic cell, which is twice as large as the crystal's primitive cell and folds its bands."]}, "run_times": {"this_calculation": ["The learned potential PET-OMat, first guess at the structure, which DFT may not use (30 atoms): 7 s on 4 vCPUs (Intel Xeon).", "BLYP single point, 11 runs (30 atoms): from 15 s (36 k-points, spin-polarised) to 69 s (72 k-points, spin-polarised, light settings) on 4 vCPUs, summing to 7.7 min.", "BLYP single point, 32 runs (spin-polarised): from 7 s (30 atoms, 72 k-points, light settings) to 1.9 min (60 atoms, 200 k-points) on 16 vCPUs, summing to 14 min.", "BLYP relaxation, 3 runs (spin-polarised): from 23 s (30 atoms, 144 k-points, 7 steps) to 56 s (30 atoms, 144 k-points, 6 steps) on 16 vCPUs (AMD EPYC), summing to 2.2 min.", "BLYP single point, 2 runs (30 atoms, 72 k-points, spin-polarised, light settings): 97 s to 1.8 min each on 4 vCPUs (AMD EPYC).", "BLYP single point, 13 runs (30 atoms, 72 k-points, spin-polarised, light settings): 30 s to 2.3 min each on 16 vCPUs, summing to 13 min.", "BLYP single point with band energies, 2 runs (60 atoms, 200 k-points, spin-polarised): 99 s (bands at 18 k-points) and 2.4 min (bands at 85 k-points) on 16 vCPUs (AMD EPYC).", "Together these used 9.5 vCPU-hours."]}}